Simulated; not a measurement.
{"formula": "V5Te8", "space_group": "P-3m1", "property": "a calculation that gave no result", "of": {"calculation": "magnetocrystalline anisotropy", "settings": {"functional": "r2SCAN", "self-consistent": false}}, "method": {"name": "magnetocrystalline anisotropy, for the crystal as relaxed in r²SCAN+rVV10", "program": "dft"}, "notes": ["The remaining notes are on the crystal's structure and ground state.", "r²SCAN+rVV10 can give a metal moments that are too large, or that the real one lacks, and can choose the wrong order.", "r²SCAN's large moments on V made several metals' volumes over 5% too large in our tests."], "caution": "The crystal's structure or ground state is in some doubt; see the notes after the results.", "structure": {"cell": {"a": 7.76, "c": 6.268}, "sites": [["V", "1a", 0, 0, 0], ["V", "1b", 0, 0, 0.5], ["V", "3e", 0.5, 0, 0], ["Te", "2d", "1/3", "2/3", 0.2515], ["Te", "6i", 0.1682, 0.8318, 0.7461]], "relaxed_in": "r²SCAN+rVV10", "starting_structure": "a guess, made by putting other elements into another crystal's structure, and relaxing or resizing it with learned potentials"}, "ground_state": {"method": "r²SCAN+rVV10", "program": "dft", "energy_above_hull_meV_per_atom": 57, "magnetic_order": "ferromagnetic"}, "notes_on_the_results": {"notes": ["The anisotropy is not settled, since spin–orbit coupling cants the spins or mixes the levels too strongly for second variation to hold. Second variation gives K = −0.46 MJ/m³, which isn't given as a value. Spin–orbit coupling is added to the collinear state by second variation. In r²SCAN the spin moments within atomic spheres are V1 2.03, V2 2.08, V3 1.99, Te1 −0.19, Te2 −0.17 μB. The net spin moment gives μ₀M = 0.33 T. The finest k-mesh has 4,050 points, with 179 empty bands and a smearing of 0.1 eV.", "The remaining notes are on the crystal's structure and ground state.", "The search of magnetic orders also led to another form, with space group C2/m and 25.16 Å³ per atom, which is 3 meV per atom lower.", "Another structure of this formula, one from the Materials Project in space group C2/m, lies 40 meV per atom below the crystal."]}, "run_times": {"this_calculation": ["r²SCAN single point with force-theorem magnetic anisotropy, 3 runs (13 atoms, 150 k-points, spin-polarised): from 52 s to 7.4 min (4,050-point k-mesh for the non-self-consistent bands) on 16 vCPUs (AMD EPYC), summing to 10 min.", "pymatgen, Ewald sums of magnetic dipoles: 1 s on 4 vCPUs (AMD EPYC).", "Together these used 2.8 vCPU-hours."]}}